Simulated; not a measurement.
{"formula": "TlSr(CO3)2", "space_group": "C2/c", "property": "orbital make-up of the electronic states", "method": {"name": "r²SCAN, with Löwdin's projections of the states", "program": "our DFT code", "known_error": "In our tests on 61 crystals, our DFT code and VASP agreed within 0.05 eV on a centre and 1 point on a share nine times in ten, but another choice of orbitals often changes a share by 10 to 60% of itself, and typically moves a centre by 0.1 eV, or by 0.3 for an early metal's d and 0.7 for a metal's p."}, "notes": ["Our DFT code projects the states on free atoms' orbitals, made orthogonal by Löwdin's method, and our own script averages over energy, so counts and shares are approximate.", "A shell's centre is the mean energy of the middle 80% of its filled states, over all its element's atoms, and its marks are the means around their 10% and 90% points. Its count includes its share of the bonds, so a formally empty shell has one too.", "What a shell has below the lowest energy that is counted, as in the 2s bands of N, O and F, is left out, so its count can be short.", "Energies are from the Fermi level, and states are counted down to −12 eV, or −17 for Tl 6s. A shell may have gaps between its marks, so its centre is a mean and needn't be a level. Weight in a distant band can pull a mark far out, and the centre too.", "Densities of states are of both spins, and are converged to about 5%, except beside narrow peaks and in dips. Those at the Fermi level are averaged over about 0.1 eV, so beside a steep edge they take in its tail.", "The rest of the states lies in shells that aren't named, such as most elements' outer s, or in no orbital, as between the atoms. Most metals' empty p shells aren't projected on, so their neighbours' counts and shares take in part of that weight.", "The empty d shell of Sr is projected on for the shares, and not for the counts.", "The d shell of Sr is wide enough to take in part of the neighbours' states, so its weight at the Fermi level can be too high.", "These states are calculated without spin–orbit coupling, which would split Tl 6p."], "caution": "The crystal's structure or ground state is in some doubt; see the notes after the results.", "structure": {"cell": {"a": 9.248, "b": 9.704, "c": 6.584, "beta": 110.22}, "sites": [["Tl", "4e", 0, 0.0919, 0.25], ["Sr", "4e", 0, 0.6334, 0.25], ["C", "8f", 0.2602, 0.1602, 0.7667], ["O", "8f", 0.1314, 0.4246, 0.1524], ["O", "8f", 0.1198, 0.1212, 0.6531], ["O", "8f", 0.279, 0.2912, 0.7983]], "relaxed_in": "r²SCAN", "starting_structure": "a calculated one from the Alexandria database"}, "values": {"filled_shells": {"Tl 6s": {"electrons_per_atom": 1.4, "centre_eV": -3.92, "lower_mark_eV": -8.7, "upper_mark_eV": -0.2}, "Tl 6p": {"electrons_per_atom": 0.7, "centre_eV": -5.53, "lower_mark_eV": -9.2, "upper_mark_eV": -2.6}, "C 2p": {"electrons_per_atom": 1.4, "centre_eV": -7.07, "lower_mark_eV": -7.7, "upper_mark_eV": -6.1}, "O 2p": {"electrons_per_atom": 4.8, "centre_eV": -4.32, "lower_mark_eV": -8.2, "upper_mark_eV": -1.8}}, "states_at_the_fermi_level_per_eV_per_atom": 0.11, "mean_states_per_eV_per_atom_in_ranges_from_the_fermi_level": {"−1.5 to 0 eV": 0.16, "−0.3 to 0 eV": 0.15, "0 to 0.3 eV": 0.15, "0 to 1.5 eV": 0.067}, "shares_at_the_fermi_level_percent": {"O 2p": 45, "Tl 6s": 43, "C 2p": 3, "Sr 4d": 2, "Tl 6p": 2, "the rest": 5}, "states_at_the_fermi_level_per_eV_per_atom_of_its_element": {"Tl 6s": 0.49, "Tl 6p": 0.019, "Sr 4d": 0.021, "C 2p": 0.016, "O 2p": 0.085}}, "ground_state": {"method": "r²SCAN", "program": "our DFT code", "energy_above_hull_meV_per_atom": 79, "magnetic_order": "none"}, "notes_on_the_results": {"notes": ["Within 1.5 eV of the Fermi level the density of states, per eV and atom and averaged over about 0.1 eV, is highest (0.64) at −1.45 eV. It stays above half of that from −1.98 to −1.27 eV, which reaches beyond those 1.5 eV. Within 1.5 eV of the Fermi level it is lowest (0.000) at the upper end of that range.", "The remaining notes are on the crystal's structure and ground state.", "The crystal's relaxation moved far from the starting structure.", "The ground state's bands, in r²SCAN, touch or overlap only slightly, and that functional can close a real gap."]}, "run_times": {"this_property": ["Our DFT code, r²SCAN single point with density of states, 2 runs (20 atoms, 6×6×6 k-mesh, 1,100-point k-mesh for the density of states): 51 to 86 s each on 16 vCPUs.", "Of these, the runs added for the analysis of the shells (methods run: r²SCAN) used 23 vCPU-minutes.", "Of these, the runs added for the analysis of the Fermi level (methods run: r²SCAN) used 14 vCPU-minutes.", "A calculation may also rest on runs that weren't added for it."]}}